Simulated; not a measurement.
{"formula": "Zr3Bi", "space_group": "P4/mmm", "property": "orbital make-up of the electronic states", "method": {"name": "r²SCAN, with Löwdin's projections of the states", "program": "our DFT code", "known_error": "In our tests on 61 crystals, our DFT code and VASP agreed within 0.05 eV on a centre and 1 point on a share nine times in ten, but another choice of orbitals often changes a share by 10 to 60% of itself, and typically moves a centre by 0.1 eV, or by 0.3 for an early metal's d and 0.7 for a metal's p."}, "notes": ["Our DFT code projects the states on free atoms' orbitals, made orthogonal by Löwdin's method, and our own script averages over energy, so counts and shares are approximate.", "A shell's centre is the mean energy of the middle 80% of its filled states, over all its element's atoms, and its marks are the means around their 10% and 90% points. Its count includes its share of the bonds, so a formally empty shell has one too.", "Energies are from the Fermi level, and states are counted down to −17 eV. A shell may have gaps between its marks, so its centre is a mean and needn't be a level. Weight in a distant band can pull a mark far out, and the centre too.", "Densities of states are of both spins, and are converged to about 5%, except beside narrow peaks and in dips. Those at the Fermi level are averaged over about 0.1 eV, so beside a steep edge they take in its tail.", "The rest of the states lies in shells that aren't named, such as most elements' outer s, or in no orbital, as between the atoms. Most metals' empty p shells aren't projected on, so their neighbours' counts and shares take in part of that weight.", "These states are calculated without spin–orbit coupling, which would split Bi 6p."], "caution": "The crystal's structure or ground state is in some doubt; see the notes after the results.", "structure": {"cell": {"a": 4.632, "c": 4.29}, "sites": [["Zr", "1a", 0, 0, 0], ["Zr", "2e", 0, 0.5, 0.5], ["Bi", "1c", 0.5, 0.5, 0]], "relaxed_in": "r²SCAN", "starting_structure": "a calculated one from the Alexandria database"}, "values": {"filled_shells": {"Zr 4d": {"electrons_per_atom": 3.2, "centre_eV": -1.51, "lower_mark_eV": -4.0, "upper_mark_eV": -0.3}, "Bi 6s": {"electrons_per_atom": 1.6, "centre_eV": -11.89, "lower_mark_eV": -12.2, "upper_mark_eV": -10.9}, "Bi 6p": {"electrons_per_atom": 3.6, "centre_eV": -3.81, "lower_mark_eV": -5.1, "upper_mark_eV": -1.9}}, "states_at_the_fermi_level_per_eV_per_atom": 0.96, "mean_states_per_eV_per_atom_in_ranges_from_the_fermi_level": {"−1.5 to 0 eV": 1.08, "−0.3 to 0 eV": 0.96, "0 to 0.3 eV": 1.22, "0 to 1.5 eV": 0.72}, "shares_at_the_fermi_level_percent": {"Zr 4d": 86, "Bi 6p": 4, "the rest": 9}, "states_at_the_fermi_level_per_eV_per_atom_of_its_element": {"Zr 4d": 1.1, "Bi 6s": 0.018, "Bi 6p": 0.15}}, "ground_state": {"method": "r²SCAN", "program": "our DFT code", "energy_above_hull_meV_per_atom": 76, "magnetic_order": "antiferromagnetic", "kind_of_order_is_decided_in_this_method": false}, "notes_on_the_results": {"notes": ["Within 1.5 eV of the Fermi level the density of states, per eV and atom and averaged over about 0.1 eV, is highest (1.38) at −1.05 eV. It stays above half of that from −1.38 to +0.58 eV. Within 1.5 eV of the Fermi level it is lowest (0.21) at +0.90 eV.", "The remaining notes are on the crystal's structure and ground state.", "The crystal lies 76 meV per atom above another structure of this formula, one from the Materials Project in space group I-4.", "The magnetic order is undecided, since the lowest states are too close to rank with confidence. DFT often gives a metal weak moments that the real one lacks, so this one's may not be real."]}, "run_times": {"this_property": ["Our DFT code, r²SCAN single point with density of states (8 atoms, 288 k-points, 1,500-point k-mesh for the density of states, spin-polarised): 29 s on 16 vCPUs (Intel Xeon)."]}}